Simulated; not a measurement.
{"formula": "Ba2HoTaO6", "space_group": "I4/m", "property": "band gap under pressure", "method": {"name": "r²SCAN, from cells of slightly less and more volume with the shape and atoms relaxed, at 0 K", "program": "our DFT code", "known_error": "In our tests of r²SCAN on nine mostly stiff crystals without moments, the gap's dE/d ln V was on average 1.0 eV from the measured one and its dE/dP 7 meV per GPa, though a soft crystal's error per GPa can be many times that; none of those tests used our PAW files with 4f in the core."}, "notes": ["With 4f held in the core, the band edges are those of the other electrons, and the real crystal may have a 4f level between them.", "The slopes leave out spin–orbit coupling, which can change them.", "The remaining notes are on the crystal's structure and ground state.", "Ho is calculated as trivalent, with its 4f electrons held in the core, so their moment and levels are left out. Its PAW file is pslibrary's, regenerated with an added f projector that was set by agreement with VASP.", "The gap in r²SCAN is usually too narrow, but the 4f levels that are left out, above all Pr's and Tb's, can really lie inside a wide gap, and make the real one narrower still.", "With spin–orbit coupling a gap in r²SCAN is usually too narrow, so it needn't be nearer the real one than the gap without.", "The ground state's values with spin–orbit coupling are our DFT code's without it, plus the changes that VASP finds in r²SCAN, since our DFT code can't add it with our PAW files that hold 4f electrons in the core."], "caution": "Some of these results are doubtful; see the notes after them.", "values": {"gap_slope_with_pressure_meV_per_GPa": 22.2, "gap_slope_with_log_volume_eV": -3.33, "least_direct_gap_slope_with_log_volume_eV": -3.5, "hydrostatic_bulk_modulus_GPa": 150}, "structure": {"cell": {"a": 5.954, "c": 8.454}, "sites": [["Ba", "4d", 0, 0.5, 0.25], ["Ho", "2a", 0, 0, 0], ["Ta", "2b", 0, 0, 0.5], ["O", "4e", 0, 0, 0.2638], ["O", "8h", 0.2423, 0.2856, 0]], "relaxed_in": "r²SCAN", "starting_structure": "a calculated one from the Materials Project"}, "ground_state": {"method": "r²SCAN", "program": "our DFT code", "energy_above_hull_meV_per_atom": 0, "band_gap_eV": 4.08, "band_gap_with_spin_orbit_eV": 3.97, "magnetic_order_without_4f_moments": "none"}, "notes_on_the_results": {"notes": ["With 2% less and more volume (steps of 0.02 in ln V), and the shape and atoms relaxed, the pressure changes by +3.14 and −2.86 GPa, which is a bulk modulus of 150 GPa. Each 1% of volume changes a by 0.36% and c by 0.29%.", "The r²SCAN gap changes by +65 meV when squeezed and by −69 meV when stretched, so dE/d ln V is −3.33 eV and dE/dP is 22.2 meV per GPa.", "The least direct gap changes by +70 meV when squeezed and by −70 meV when stretched, so its dE/d ln V is −3.50 eV and its dE/dP is 23.3 meV per GPa.", "Its elastic constants didn't settle whether the structure is mechanically stable, and these results are for it with its symmetry kept.", "The remaining notes are on the crystal's structure and ground state.", "The ground state's band edges weren't searched for again with spin–orbit coupling, so its gap with that may be too wide."]}, "run_times": {"this_property": ["Our DFT code, r²SCAN relaxation in a fixed cell, 5 runs (10 atoms, 245 k-points): from 7 s (1 step) to 35 s (4 steps) on 16 vCPUs (AMD EPYC), summing to 75 s.", "Our DFT code, r²SCAN single point with band energies, 3 runs (10 atoms, 4×4×4 k-mesh): from 8 s (bands at 45 k-points) to 10 s (bands at 44 k-points) on 4 vCPUs (AMD EPYC), summing to 28 s.", "Together these used 22 vCPU-minutes."]}}